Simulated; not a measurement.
{"material": "amorphous SiO₂/largely crystalline HfO₂ with an oxide layer of U, at 10.9×10¹⁴ cations/cm²", "family": "thinner and thicker dipole layers between amorphous silica and largely crystalline hafnia", "design": {"dopant": "U", "codopant": null, "share": 50, "cations": 12}, "added_cations_1e14_per_cm2": {"U": 10.88}, "method": "Learned potentials made this structure. NEP89 quenched the two films, and PET-MAD relaxed them, and then, with every mass set to 25 u, melted the middle of the stack at 5000 K, held it at 3200 K for 4.5 ps, cooled it to 1400 K in 9 ps and then to 100 K, and relaxed it. r²SCAN at 500 eV (PAW, Γ point, dipole correction) then relaxed it for up to 12 steps, towards 0.12 eV/Å. Atoms tagged 0 stayed where the potentials put them, and those tagged 2 moved as one body. The undoped stacks' and crystalline oxides' values were calculated beforehand in the DFT code, with the same PAW files. A threshold shift is the vacuum step of a blank, which is the same stack with a layer of HfO₂, less this stack's. The blank's layer has as many cations as this one. What HSE06 adds to the blank is taken from a blank with eight. No cell was tested for whether bonds still join the silica to the hafnia.", "check_against_measurements": "At this dose the method failed its check. With La, Al and Y, mean shifts from the blank were 0.37 V off, where predicting no shift gives 0.29, though the three came out in the measured order. From the stack with no layer, which wasn't the check's zero, they were 0.20 V off. The measured values were interpolated or scaled from other doses, and the other elements and quantities are unchecked at this one. No measured shift was compared for U.", "limits": "There is no silicon channel, gate metal or fixed charge, and the layer was put at the interface by hand. The potentials have no explicit long-range electrostatics. PET-MAD's energies favour large dipoles more than r²SCAN's do, so it probably exaggerates differences between layers. The slab's free faces can set its gap. The melt's height is fixed by an assumed volume for each oxide, which the added thickness mostly repeats.", "note": "This is one small glass. Its step scatters from glass to glass by 0.6 to 1.2 V, depending on the layer, so only the mean of many is a prediction. A state's shares are as the DFT code divides it among the atoms, and another division would give other shares.", "zero_of_the_shifts": "The blank only adds HfO₂ to HfO₂, which should shift nothing, yet its vacuum step lies 0.41 ± 0.05 V from that of the stack with no layer, for an unknown cause. So the zero of these shifts is unsure by about that much, and those from the blank were mostly more negative than the measured ones. This layer's mean shift is negative from the blank and positive from the stack with no layer, so the calculation doesn't show which way it moves a threshold.", "threshold_shift_of_all_cells_V": {"mean": -0.301, "standard_error": 0.068, "cells": 117, "mean_from_the_stack_with_no_layer": 0.096}, "r2SCAN": {"vacuum_step_hafnia_less_silica_eV": -0.258, "slab_gap_eV": 0.436, "highest_filled_state_shares": {"Si": 0.0, "O": 0.95, "Hf": 0.04, "U": 0.0}, "lowest_empty_state_shares": {"Si": 0.0, "O": 0.09, "Hf": 0.0, "U": 0.91}, "threshold_shift_V": -1.429, "largest_force_left_eV_per_angstrom": 0.13, "dopants": {"U": {"effective_coordination_number": 3.99, "oxygen_bond_angstrom": 1.974, "share_of_its_oxygens_on_Si": 0.22, "share_of_its_oxygens_on_Hf": 0.33}}, "Si_O_Si_bridges": 41, "oxygens_on_one_Si": 14, "O_O_bonds": 0}, "structure_from_the_learned_potentials": {"cell_angstrom": [10.5, 10.5, 32.0], "elements": "Si O Si O O O O O O Si O O O O Si Si O Si O Si O O O O Si O Si Si O O Si O O Si Si Si O O O Si O Si O O O Si Si Si Si O O O O O O O O O O O Si Si O O Si O O Si O O O O Hf O O O O O O O O O O O Hf Hf Hf O Hf O O O O O Hf Hf O O Hf O Hf O O O Hf O O O O Hf Hf O O Hf O O O O Hf Hf O O Hf Hf O O Hf O O Hf O O O Hf Hf O O O Hf O Hf O Hf O O O O O O O O U O O O O U O U U O U O U O O O O U O O O O O O O O U O O U U O O O O O U O O U O", "tags": "111010101100101011100001100001100000100110101101111001101110001000011100111121222112111212221112212122221211222122212111211211122111122112212222111111111111111111111111111111111111111111111111", "positions_angstrom": [[7.164, 0.185, 11.318], [9.937, 1.276, 9.819], [2.997, 8.894, 11.339], [9.895, 1.526, 5.963], [9.886, 7.683, 13.852], [2.95, 8.216, 5.241], [2.021, 10.151, 11.609], [3.954, 6.67, 8.666], [2.354, 9.156, 17.582], [3.57, 1.894, 19.128], [7.539, 0.433, 5.194], [5.524, 9.154, 5.166], [2.057, 7.604, 11.078], [8.316, 4.594, 7.606], [0.488, 2.762, 14.015], [4.426, 3.384, 8.489], [5.565, 6.428, 18.494], [7.26, 4.326, 8.794], [1.757, 2.003, 10.456], [0.412, 2.685, 6.506], [1.203, 8.597, 7.152], [1.874, 0.763, 8.13], [1.94, 2.366, 6.09], [7.256, 5.562, 9.814], [6.565, 6.819, 10.56], [10.326, 4.081, 5.941], [7.068, 9.426, 5.636], [8.041, 10.284, 8.236], [0.317, 2.795, 8.135], [6.061, 7.876, 9.412], [1.96, 1.235, 11.876], [9.375, 7.399, 7.186], [2.1, 6.208, 6.735], [9.219, 7.242, 5.569], [4.06, 9.236, 5.895], [2.875, 1.327, 6.94], [9.681, 3.568, 11.174], [3.12, 4.274, 8.16], [8.546, 5.795, 5.244], [8.89, 2.33, 10.53], [7.686, 7.375, 11.574], [1.636, 7.568, 5.962], [10.456, 6.072, 11.367], [5.764, 4.244, 8.135], [7.718, 2.994, 9.614], [10.024, 4.767, 12.195], [8.265, 1.59, 6.072], [4.563, 8.16, 8.862], [0.825, 6.91, 10.316], [4.457, 3.141, 10.077], [7.608, 10.152, 9.805], [0.289, 7.352, 5.036], [3.415, 0.221, 5.896], [3.414, 4.093, 16.496], [3.828, 9.094, 9.967], [9.588, 9.929, 7.9], [0.104, 0.184, 16.296], [5.725, 0.939, 11.171], [0.824, 1.506, 13.014], [7.849, 1.303, 7.65], [10.303, 8.498, 7.95], [2.657, 5.803, 8.21], [1.431, 5.876, 9.242], [7.112, 9.356, 7.268], [8.732, 4.411, 6.063], [4.313, 8.902, 7.447], [8.168, 8.371, 5.035], [0.877, 1.65, 9.131], [3.994, 4.436, 12.88], [10.484, 8.034, 9.495], [4.19, 2.051, 7.586], [7.878, 3.098, 5.57], [7.22, 5.448, 17.518], [0.831, 3.359, 22.869], [0.886, 1.643, 20.924], [3.381, 1.718, 12.491], [0.705, 4.314, 26.964], [1.363, 2.524, 15.357], [4.207, 4.315, 26.964], [0.706, 9.564, 26.965], [9.458, 1.905, 24.955], [4.419, 8.251, 22.418], [9.18, 0.771, 21.136], [7.707, 9.562, 26.964], [4.158, 9.865, 21.376], [6.697, 2.119, 17.829], [5.953, 7.173, 22.86], [4.208, 9.563, 26.965], [4.836, 4.932, 19.673], [5.957, 9.88, 25.145], [5.955, 1.907, 24.955], [9.458, 9.88, 25.144], [2.388, 1.659, 17.977], [3.831, 0.47, 23.055], [9.922, 2.471, 19.812], [2.456, 8.413, 26.535], [4.203, 7.123, 26.902], [5.177, 6.367, 11.358], [9.458, 3.163, 26.537], [3.696, 3.299, 22.553], [4.207, 5.748, 25.434], [7.709, 4.314, 26.965], [7.709, 7.122, 26.905], [4.208, 1.873, 26.912], [6.532, 8.218, 19.385], [2.456, 4.632, 25.146], [7.322, 9.958, 17.99], [2.313, 9.244, 20.638], [9.458, 4.627, 25.142], [5.957, 3.163, 26.538], [9.458, 8.412, 26.536], [7.899, 0.888, 23.293], [0.707, 7.121, 26.909], [4.208, 0.501, 25.439], [2.451, 7.159, 24.951], [6.151, 9.891, 20.894], [0.708, 1.872, 26.911], [10.157, 8.953, 22.199], [7.821, 9.876, 21.943], [8.049, 5.211, 21.14], [2.459, 1.91, 24.957], [3.411, 3.541, 19.232], [9.717, 1.915, 22.833], [2.457, 3.165, 26.539], [0.731, 0.721, 23.331], [5.888, 4.299, 14.799], [2.362, 1.823, 22.513], [5.958, 4.631, 25.147], [5.958, 7.156, 24.953], [5.472, 3.908, 23.066], [4.557, 5.611, 23.295], [0.827, 5.292, 15.673], [8.219, 5.048, 19.156], [7.708, 0.498, 25.438], [0.706, 5.75, 25.435], [9.744, 6.079, 21.451], [7.254, 5.333, 23.12], [7.707, 1.872, 26.907], [0.708, 0.5, 25.438], [3.179, 6.102, 20.269], [7.709, 5.747, 25.435], [9.46, 7.156, 24.953], [5.957, 8.413, 26.535], [2.458, 9.884, 25.148], [3.919, 8.549, 12.628], [8.301, 1.91, 18.876], [8.761, 5.184, 13.133], [7.929, 5.854, 15.549], [6.133, 1.655, 13.758], [8.452, 8.847, 20.148], [0.69, 4.126, 13.156], [5.97, 10.436, 14.608], [0.842, 4.232, 20.089], [7.069, 9.747, 12.652], [6.717, 1.159, 16.082], [0.189, 3.366, 17.908], [5.075, 2.761, 12.017], [5.869, 3.962, 18.21], [1.093, 5.18, 21.674], [1.842, 3.943, 17.263], [7.774, 3.565, 16.655], [1.947, 0.324, 16.166], [4.532, 8.695, 19.39], [8.08, 7.383, 13.718], [3.666, 0.59, 15.585], [4.995, 1.396, 18.593], [9.036, 3.376, 21.405], [3.403, 1.252, 20.608], [2.672, 7.75, 19.021], [3.731, 6.655, 15.037], [6.0, 4.13, 21.12], [6.676, 3.73, 12.275], [6.583, 6.805, 20.883], [2.244, 6.302, 17.538], [7.933, 9.128, 15.259], [6.267, 6.994, 13.763], [1.862, 8.882, 14.941], [1.489, 7.049, 15.316], [8.23, 1.383, 11.661], [1.958, 6.525, 13.422], [7.598, 3.771, 14.591], [0.075, 9.527, 20.536], [10.473, 10.258, 18.816], [7.447, 8.415, 23.124], [1.151, 6.076, 23.24], [10.2, 8.017, 16.636], [0.746, 7.603, 19.534], [4.105, 6.44, 13.15], [7.748, 7.466, 17.87], [9.362, 2.785, 14.393], [8.836, 9.167, 17.187], [5.304, 8.982, 15.382]]}, "structure_after_r2SCAN": {"cell_angstrom": [10.5, 10.5, 32.0], "elements": "Si O Si O O O O O O Si O O O O Si Si O Si O Si O O O O Si O Si Si O O Si O O Si Si Si O O O Si O Si O O O Si Si Si Si O O O O O O O O O O O Si Si O O Si O O Si O O O O Hf O O O O O O O O O O O Hf Hf Hf O Hf O O O O O Hf Hf O O Hf O Hf O O O Hf O O O O Hf Hf O O Hf O O O O Hf Hf O O Hf Hf O O Hf O O Hf O O O Hf Hf O O O Hf O Hf O Hf O O O O O O O O U O O O O U O U U O U O U O O O O U O O O O O O O O U O O U U O O O O O U O O U O", "tags": "111010101100101011100001100001100000100110101101111001101110001000011100111121222112111212221112212122221211222122212111211211122111122112212222111111111111111111111111111111111111111111111111", "positions_angstrom": [[7.138, 0.268, 11.263], [9.954, 1.261, 9.817], [3.027, 8.904, 11.29], [9.895, 1.526, 5.963], [10.038, 7.572, 13.836], [2.95, 8.216, 5.241], [2.072, 10.181, 11.498], [3.954, 6.67, 8.666], [2.43, 9.155, 17.1], [3.807, 2.08, 18.734], [7.539, 0.433, 5.194], [5.524, 9.154, 5.166], [2.062, 7.634, 11.056], [8.316, 4.594, 7.606], [0.579, 2.773, 13.873], [4.426, 3.384, 8.489], [5.81, 6.573, 18.291], [7.263, 4.322, 8.788], [1.774, 2.061, 10.406], [0.412, 2.685, 6.506], [1.203, 8.597, 7.152], [1.874, 0.763, 8.13], [1.94, 2.366, 6.09], [7.286, 5.541, 9.831], [6.63, 6.824, 10.554], [10.326, 4.081, 5.941], [7.068, 9.426, 5.636], [8.041, 10.284, 8.236], [0.317, 2.795, 8.135], [6.102, 7.847, 9.389], [1.995, 1.25, 11.786], [9.375, 7.399, 7.186], [2.1, 6.208, 6.735], [9.219, 7.242, 5.569], [4.06, 9.236, 5.895], [2.875, 1.327, 6.94], [9.714, 3.585, 11.1], [3.12, 4.274, 8.16], [8.546, 5.795, 5.244], [8.91, 2.337, 10.498], [7.747, 7.373, 11.585], [1.636, 7.568, 5.962], [10.454, 6.11, 11.354], [5.764, 4.244, 8.135], [7.718, 2.984, 9.6], [10.056, 4.772, 12.131], [8.265, 1.59, 6.072], [4.598, 8.143, 8.841], [0.834, 6.934, 10.3], [4.444, 3.196, 10.086], [7.6, 10.164, 9.798], [0.289, 7.352, 5.036], [3.415, 0.221, 5.896], [3.544, 4.346, 16.09], [3.892, 9.09, 9.946], [9.588, 9.929, 7.9], [0.234, 0.396, 16.081], [5.737, 1.073, 11.048], [0.854, 1.48, 12.92], [7.849, 1.303, 7.65], [10.303, 8.498, 7.95], [2.657, 5.803, 8.21], [1.434, 5.886, 9.244], [7.112, 9.356, 7.268], [8.732, 4.411, 6.063], [4.313, 8.902, 7.447], [8.168, 8.371, 5.035], [0.88, 1.653, 9.113], [4.1, 4.484, 12.889], [10.479, 8.052, 9.497], [4.19, 2.051, 7.586], [7.878, 3.098, 5.57], [7.476, 5.645, 17.387], [0.93, 3.752, 22.467], [1.148, 1.975, 20.451], [3.369, 1.776, 12.457], [0.773, 4.75, 26.693], [1.546, 2.63, 15.159], [4.274, 4.75, 26.693], [0.774, 9.999, 26.694], [9.526, 2.341, 24.684], [4.528, 8.556, 22.077], [9.444, 1.048, 20.942], [7.774, 9.998, 26.693], [4.277, 10.22, 21.141], [7.031, 2.271, 17.602], [6.07, 7.535, 22.61], [4.276, 9.998, 26.694], [5.015, 5.079, 19.406], [6.025, 10.316, 24.874], [6.023, 2.343, 24.684], [9.526, 10.315, 24.873], [2.631, 1.761, 17.606], [3.9, 0.841, 22.744], [10.121, 2.882, 19.595], [2.524, 8.848, 26.264], [4.271, 7.558, 26.631], [5.271, 6.39, 11.401], [9.525, 3.599, 26.266], [3.798, 3.676, 22.175], [4.275, 6.184, 25.163], [7.777, 4.749, 26.694], [7.777, 7.557, 26.634], [4.276, 2.309, 26.641], [6.661, 8.457, 19.163], [2.524, 5.068, 24.875], [7.456, 10.296, 17.706], [2.496, 9.556, 20.318], [9.526, 5.063, 24.871], [6.025, 3.598, 26.267], [9.526, 8.848, 26.265], [7.933, 1.297, 22.984], [0.775, 7.557, 26.638], [4.276, 0.936, 25.168], [2.519, 7.594, 24.68], [6.248, 10.209, 20.519], [0.776, 2.308, 26.64], [10.277, 9.246, 22.039], [7.892, 10.293, 21.641], [8.174, 5.502, 20.962], [2.526, 2.346, 24.686], [3.605, 3.73, 18.795], [9.759, 2.307, 22.63], [2.525, 3.6, 26.268], [0.826, 1.158, 23.006], [6.057, 4.262, 14.843], [2.446, 2.21, 22.145], [6.026, 5.066, 24.876], [6.026, 7.592, 24.682], [5.539, 4.284, 22.85], [4.644, 5.991, 23.018], [0.92, 5.525, 15.541], [8.536, 5.284, 18.974], [7.776, 0.934, 25.166], [0.774, 6.185, 25.164], [9.858, 6.353, 21.329], [7.337, 5.71, 22.885], [7.775, 2.307, 26.636], [0.776, 0.936, 25.167], [3.454, 6.333, 20.016], [7.777, 6.183, 25.164], [9.528, 7.591, 24.682], [6.025, 8.849, 26.264], [2.526, 10.32, 24.877], [3.959, 8.576, 12.576], [8.667, 2.036, 18.589], [8.804, 5.122, 13.116], [8.044, 6.113, 15.416], [6.001, 1.605, 13.638], [8.61, 9.174, 19.872], [0.763, 4.145, 13.041], [6.156, 10.428, 14.607], [0.972, 4.651, 19.824], [6.968, 9.834, 12.594], [7.14, 1.549, 15.731], [0.418, 3.553, 17.663], [5.068, 2.817, 12.014], [6.2, 4.104, 18.044], [1.276, 5.618, 21.393], [2.033, 4.13, 16.969], [8.126, 3.796, 16.487], [2.084, 0.424, 15.896], [4.642, 8.866, 18.991], [8.198, 7.338, 13.719], [3.82, 0.565, 15.262], [5.229, 1.594, 18.174], [9.059, 3.641, 21.172], [3.653, 1.544, 20.244], [2.829, 7.956, 18.82], [3.816, 7.062, 15.049], [6.156, 4.432, 20.909], [6.741, 3.703, 12.314], [6.785, 7.134, 20.65], [2.374, 6.438, 17.381], [8.114, 9.328, 15.09], [6.297, 7.214, 13.797], [1.784, 9.072, 14.562], [1.589, 7.292, 15.234], [8.249, 1.406, 11.648], [2.187, 6.502, 13.391], [7.691, 3.588, 14.49], [0.226, 9.766, 20.386], [10.745, 10.218, 18.57], [7.512, 8.859, 22.818], [1.296, 6.495, 22.954], [10.309, 8.201, 16.565], [1.045, 7.634, 19.629], [4.24, 6.525, 13.201], [7.918, 7.75, 17.687], [9.477, 2.695, 14.266], [9.016, 9.438, 17.072], [5.616, 9.203, 15.777]]}, "run_times": ["melt and quench of 2 cells with the learned potential PET-MAD, 64 runs (192 atoms): 3,184 to 7,906 s each on 4 vCPUs (AMD EPYC, Intel Xeon).", "r²SCAN relaxation, 128 runs (192 atoms): 1,016 to 10,690 s each on 16 vCPUs (AMD EPYC, Intel Xeon).", "HSE06 single point, 4 runs (192 atoms): 844 to 1,442 s each on 16 vCPUs (AMD EPYC)."]}